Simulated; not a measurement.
{"formula": "Pd(NO3)2", "space_group": "P2_1/c", "property": "electric field gradients and quadrupole couplings", "method": {"name": "r²SCAN+rVV10", "program": "dft", "known_error": "In our tests on 74 crystals, 83 quadrupole couplings of various elements lay typically 10% from the measured ones, and within 25% four times in five, though small ones can be far off."}, "notes": ["The gradients are for atoms at rest. Vzz is the tensor's principal value of largest size. A coupling is the size of eQVzz/h, for the isotope's tabulated quadrupole moment Q (Stone, IAEA, INDC(NDS)-0833, 2021). A site's number counts its element's sites in the structure's order.", "The remaining notes are on the crystal's structure and ground state.", "In our tests on compounds of Rh, Ir, Pd, Pt or Au with oxygen or a halogen, the gap in r²SCAN+rVV10 was typically 30 to 50% narrower than HSE06's, which may itself be too wide."], "caution": "Some of these results are doubtful; see the notes after them.", "values": {"sites": {"Pd": {"Vzz_1e21_V_per_m2": null}, "N": {"Vzz_1e21_V_per_m2": 1.56, "asymmetry": 0.96, "Vzz_axis": "at 86° to its shortest bond (to O)", "isotope": "14N", "quadrupole_coupling_size_MHz": 0.773, "highest_NQR_line_MHz": 0.765}, "O1": {"Vzz_1e21_V_per_m2": 21.2, "asymmetry": 0.08, "isotope": "17O", "quadrupole_coupling_size_MHz": 13.1, "highest_NQR_line_MHz": 3.92}, "O2": {"Vzz_1e21_V_per_m2": 21.4, "asymmetry": 0.14, "isotope": "17O", "quadrupole_coupling_size_MHz": 13.2, "highest_NQR_line_MHz": 3.96}, "O3": {"Vzz_1e21_V_per_m2": -20.4, "asymmetry": 0.89, "isotope": "17O", "quadrupole_coupling_size_MHz": 12.6, "highest_NQR_line_MHz": 3.41}}}, "structure": {"cell": {"a": 4.61, "b": 5.93, "c": 8.138, "beta": 108.52}, "sites": [["Pd", "2a", 0, 0, 0], ["N", "4e", 0.2938, 0.1848, 0.3279], ["O", "4e", 0.031, 0.1935, 0.2099], ["O", "4e", 0.3315, 0.1919, 0.9614], ["O", "4e", 0.5014, 0.0684, 0.3171]], "relaxed_in": "r²SCAN+rVV10", "starting_structure": "a calculated one from the Materials Project"}, "ground_state": {"method": "r²SCAN+rVV10", "program": "dft", "energy_above_hull_meV_per_atom": 0, "magnetic_order": "none"}, "notes_on_the_results": {"notes": ["In 10²¹ V/m², Vzz comes out as −24.4 (asymmetry 0.04) at Pd. That isn't given as a value, since it's what is left of large parts that cancel, on which our codes have disagreed.", "By Löwdin's projections, N's p orbital along the axis of Vzz holds 0.98 electrons, and the two across it 1.07 each on average. These counts move charge from anions to cations, so they compare only between sites with like neighbours, and to about 0.03 electron. So small an imbalance says little about the gradient.", "Where the asymmetry is near 1, Vzz's sign and axis say little."]}, "run_times": {"this_property": ["r²SCAN+rVV10 single point with electric field gradients (18 atoms, 200 k-points): 8 s on 16 vCPUs (AMD EPYC).", "r²SCAN+rVV10 single point (18 atoms, 200 k-points): 7 s on 16 vCPUs (AMD EPYC).", "Together these used 4.0 vCPU-minutes."]}}